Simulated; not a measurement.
{"material": "amorphous Si₆₇Zr₁₈Al₁₅ oxide", "family": "silicate glasses and oxynitrides", "design": {"base": "Si", "second": "Al", "second_percent": 15, "third": "Zr", "third_percent": 18, "fourth": null, "fourth_percent": 0, "nitrogen": 0}, "nominal_atomic_percent": {"Al": 5.13, "O": 65.81, "Si": 22.91, "Zr": 6.15}, "method": "One cell of this glass, which learned potentials quenched from the melt and DFT then relaxed. One cell's values scatter about the glass's. Springs kept the hot anions from pairing. So fast a quench leaves more disorder than a real glass has, and the composition may really crystallise or unmix. VASP then calculated the cells in r²SCAN+rVV10 at one k-point, without spin. A cell counts as relaxed if no force is over 0.15 eV/Å. A learned potential proposes how the ions follow a strain or a field, and directions in which it slides are pinned. That can leave one cell's modulus a fifth too high. The moduli are Voigt's averages, an upper bound. Neighbours are counted within 1.32 times the cation's usual distance to its three nearest anions, and their means are over the cations. The mean bond length averages each kind of bond's median. The formation energy is from the elements' crystals and molecules, whose runs had their own cutoff and k-meshes, with no correction. The electrons' responses are plain r²SCAN's. The spectrum is of independent electrons on a finer mesh, with the empty bands raised by HSE06's shift. Tauc's line is fitted where α is 30,000 to 200,000 per cm, and no gap is given where it ends well below the cells' lowest transitions. The index is at 633 nm, from ε∞ in a finite field, with that spectrum's dispersion.", "check_against_measurements": {"summary": "Against measurements on dense films and bulk glasses of oxides and oxynitrides, this method's mean error, and its root-mean-square error in a change, were: density 1% low and 5% (45 cases); Young's modulus 18% low and 21% (29 cases); index 1% high and 3% (34 cases); dielectric constant κ 3% low and 37% (76 cases); Tauc gap 13% low and 23% (31 cases, and 1 with no value). Over amorphous materials of all sorts, they were 1% high and 2% for 50 bond lengths, and 1% high and 13% for 53 coordination numbers. No formation energy or thermal conductivity was compared.", "properties": {"density": {"bar": "met", "least_change_taken_as_resolved": "12%"}, "Young's modulus": {"bar": "missed, with an error in a change of 21% (23% among films), against a bar of 11% and 64% for predicting no change", "least_change_taken_as_resolved": "26%"}, "refractive index": {"bar": "missed, with an error in a change of 4.1% among films, against a bar of 3.5% and 19% for predicting no change", "least_change_taken_as_resolved": "7%"}, "dielectric constant κ": {"bar": "missed, with an error in a change of 37% (45% among films), against a bar of 15% and 90% for predicting no change", "least_change_taken_as_resolved": "57%"}, "Tauc gap": {"bar": "missed, with an error in a change of 23%, against a bar of 9% and 39% for predicting no change", "least_change_taken_as_resolved": "26%"}, "mean bond length": {"bar": "missed, with an error in a change of 2.7% among films, against a bar of 2% and 22% for predicting no change", "least_change_taken_as_resolved": "4%"}, "mean coordination number": {"bar": "missed, with an error in a change of 13% (15% among films), against a bar of 10% and 69% for predicting no change", "least_change_taken_as_resolved": "17%"}}}, "atoms_in_the_cell": {"Al": 6, "O": 67, "Si": 23, "Zr": 6}, "density_g_per_cm3": 2.726, "youngs_modulus_gpa": 59.068, "mean_coordination": 4.314, "mean_bond_length_angstrom": 1.756, "formation_energy_ev_per_atom": -3.098, "bulk_modulus_gpa": 30.383, "shear_modulus_gpa": 25.114, "failures": [], "structure_from_the_learned_potential": {"cubic_cell_side_angstrom": 11.457, "positions_angstrom": {"Al": [[2.432, 1.018, 11.318], [8.937, 10.457, 8.792], [7.947, 2.023, 0.863], [8.796, 6.151, 10.292], [9.906, 3.355, 10.315], [10.822, 5.75, 0.328]], "O": [[7.407, 0.385, 0.872], [10.328, 3.249, 8.67], [1.168, 7.691, 9.314], [8.9, 2.564, 2.232], [1.381, 5.054, 9.226], [5.57, 4.012, 5.842], [3.845, 0.411, 10.516], [0.874, 10.629, 2.945], [8.827, 8.972, 7.964], [4.384, 10.231, 8.54], [0.981, 0.203, 10.542], [7.928, 0.477, 5.389], [3.541, 6.399, 3.027], [0.791, 9.29, 0.617], [10.64, 10.903, 9.151], [8.978, 7.022, 6.24], [3.512, 10.352, 6.069], [5.866, 5.566, 11.431], [5.297, 2.926, 8.219], [3.372, 4.065, 4.184], [5.191, 4.5, 2.332], [11.174, 8.455, 5.661], [11.269, 6.358, 7.447], [9.281, 6.885, 0.404], [3.342, 1.057, 7.633], [6.689, 3.165, 0.696], [11.246, 6.24, 4.823], [8.025, 0.254, 8.049], [3.524, 9.257, 10.845], [0.673, 1.415, 8.192], [5.071, 6.453, 9.029], [3.371, 6.396, 11.112], [2.001, 1.18, 4.228], [6.608, 7.538, 7.162], [0.999, 6.315, 0.395], [8.648, 10.466, 10.555], [7.513, 9.228, 1.057], [11.191, 1.201, 1.308], [2.252, 2.559, 10.445], [2.647, 4.255, 1.599], [4.532, 8.472, 4.471], [2.07, 7.747, 4.69], [0.139, 8.128, 2.928], [10.167, 5.325, 2.016], [6.937, 4.972, 7.859], [5.984, 10.26, 10.613], [10.56, 6.16, 9.929], [9.921, 1.466, 6.721], [3.041, 3.775, 6.656], [0.346, 3.417, 3.555], [1.782, 10.51, 8.171], [7.65, 9.283, 5.646], [9.329, 1.805, 11.017], [8.714, 4.5, 10.741], [2.489, 0.815, 1.575], [5.744, 10.774, 4.623], [7.508, 5.502, 1.982], [7.612, 6.956, 9.442], [3.989, 6.144, 5.612], [8.088, 10.272, 3.377], [3.433, 10.617, 3.426], [10.032, 9.907, 1.687], [11.263, 3.942, 0.037], [3.943, 4.281, 10.054], [0.354, 3.197, 6.411], [8.792, 7.709, 2.792], [7.567, 2.614, 6.868]], "Si": [[6.37, 3.603, 7.225], [0.403, 6.302, 8.933], [8.575, 9.241, 2.266], [4.651, 5.705, 10.389], [0.161, 9.492, 2.074], [2.206, 0.134, 2.993], [7.291, 10.487, 0.04], [4.433, 10.409, 10.167], [10.573, 6.977, 6.154], [0.697, 11.435, 8.916], [8.324, 1.187, 6.788], [3.279, 10.902, 7.569], [3.671, 4.811, 2.675], [6.365, 4.623, 1.213], [0.495, 7.682, 4.432], [8.026, 8.242, 6.791], [6.551, 6.468, 8.362], [4.074, 4.534, 5.653], [7.34, 10.579, 4.774], [10.986, 2.384, 7.513], [3.56, 7.199, 4.444], [8.868, 6.332, 1.907], [4.295, 10.075, 4.672]], "Zr": [[1.578, 2.951, 4.92], [2.071, 4.542, 11.109], [2.014, 7.993, 11.045], [10.447, 0.087, 11.401], [3.386, 2.796, 8.559], [10.697, 3.087, 1.98]]}}, "structure_relaxed_by_dft": {"cubic_cell_side_angstrom": 11.392, "positions_angstrom": {"Al": [[2.398, 1.019, 11.231], [8.889, 10.372, 8.726], [7.946, 2.005, 0.86], [8.709, 6.163, 10.273], [9.845, 3.352, 10.279], [10.742, 5.763, 0.359]], "O": [[7.393, 0.373, 0.891], [10.285, 3.237, 8.643], [1.138, 7.743, 9.282], [8.912, 2.539, 2.222], [1.335, 5.11, 9.198], [5.568, 3.992, 5.885], [3.804, 0.577, 10.23], [0.834, 10.584, 2.929], [8.798, 8.887, 7.896], [4.366, 10.162, 8.416], [1.014, 0.159, 10.431], [7.853, 0.534, 5.349], [3.492, 6.292, 3.046], [0.697, 9.328, 0.567], [10.58, 10.837, 9.058], [8.888, 6.98, 6.123], [3.452, 10.168, 5.945], [5.825, 5.532, 11.38], [5.363, 2.827, 8.256], [3.379, 3.972, 4.22], [5.129, 4.395, 2.316], [11.085, 8.443, 5.576], [11.155, 6.405, 7.416], [9.196, 6.868, 0.462], [3.341, 1.004, 7.411], [6.665, 3.118, 0.686], [11.21, 6.202, 4.79], [7.968, 0.233, 7.992], [3.444, 9.388, 10.783], [0.722, 1.417, 8.132], [5.002, 6.454, 8.984], [3.343, 6.406, 11.063], [2.105, 1.075, 4.212], [6.546, 7.5, 7.112], [0.977, 6.356, 0.417], [8.605, 10.379, 10.486], [7.413, 9.159, 1.043], [11.203, 1.208, 1.23], [2.186, 2.566, 10.416], [2.567, 4.189, 1.615], [4.588, 8.336, 4.415], [2.081, 7.74, 4.658], [0.157, 8.062, 2.866], [10.116, 5.304, 2.052], [6.906, 4.963, 7.906], [5.93, 10.302, 10.524], [10.462, 6.206, 9.902], [9.908, 1.424, 6.7], [3.071, 3.669, 6.726], [0.458, 3.31, 3.567], [1.76, 10.413, 8.038], [7.577, 9.279, 5.619], [9.292, 1.783, 10.947], [8.666, 4.509, 10.715], [2.541, 0.739, 1.526], [5.671, 10.735, 4.564], [7.442, 5.445, 2.015], [7.523, 6.995, 9.443], [3.911, 6.07, 5.645], [8.009, 10.256, 3.345], [3.408, 10.387, 3.294], [9.926, 9.861, 1.696], [11.199, 3.961, 0.049], [3.903, 4.26, 9.998], [0.354, 3.228, 6.378], [8.7, 7.676, 2.834], [7.616, 2.649, 6.873]], "Si": [[6.383, 3.582, 7.257], [0.36, 6.353, 8.898], [8.473, 9.19, 2.262], [4.607, 5.684, 10.34], [0.117, 9.451, 2.058], [2.229, 0.063, 2.946], [7.246, 10.434, 0.031], [4.399, 10.447, 10.022], [10.49, 6.964, 6.084], [0.706, 11.346, 8.811], [8.303, 1.193, 6.757], [3.251, 10.786, 7.412], [3.615, 4.706, 2.693], [6.316, 4.567, 1.218], [0.51, 7.646, 4.385], [7.96, 8.197, 6.719], [6.493, 6.472, 8.346], [4.051, 4.463, 5.707], [7.267, 10.567, 4.739], [10.951, 2.391, 7.479], [3.549, 7.113, 4.445], [8.797, 6.288, 1.961], [4.278, 9.93, 4.572]], "Zr": [[1.645, 2.82, 4.972], [2.028, 4.553, 11.037], [1.999, 8.016, 11.002], [10.432, 0.041, 11.315], [3.466, 2.583, 8.618], [10.71, 3.075, 1.995]]}}, "run_times": ["melt and quench on the learned potential PET-MAD-S 1.6 (with VASP's single points, to correct its pressure), 6 runs (97 to 102 atoms): 4,701 to 4,982 s each on 4 vCPUs (AMD EPYC).", "r²SCAN+rVV10 relaxation in VASP, 6 runs (97 to 102 atoms): 253 to 795 s each on 16 vCPUs (AMD EPYC, Intel Xeon).", "r²SCAN response to a field in VASP, 4 runs (97 to 102 atoms): 1,482 to 2,244 s each on 16 vCPUs (AMD EPYC, Intel Xeon).", "r²SCAN response to a field in VASP (again, by damped steps, as the Born charges had missed their sum rule), 2 runs (100 to 102 atoms): 2,080 to 2,965 s each on 16 vCPUs (AMD EPYC).", "r²SCAN+rVV10 force constants in VASP, 4 runs (97 to 102 atoms): 522 to 708 s each on 16 vCPUs (AMD EPYC, Intel Xeon).", "r²SCAN+rVV10 elastic constants in VASP, 5 runs (97 to 102 atoms): 765 to 1,140 s each on 16 vCPUs (AMD EPYC).", "HSE06 levels in VASP, 4 runs (97 to 102 atoms): 124 to 203 s each on 16 vCPUs (AMD EPYC, Intel Xeon).", "r²SCAN optical spectrum in VASP, 4 runs (97 to 102 atoms): 416 to 919 s each on 16 vCPUs (AMD EPYC).", "r²SCAN+rVV10 elastic constants in VASP, with no result: 1,124 s on 16 vCPUs (AMD EPYC)."]}